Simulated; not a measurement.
{"formula": "Co2Ge3O8", "space_group": "C2/m", "property": "magnetic ground state among collinear orders", "method": {"name": "r²SCAN+U (U = 2.3 eV on Co)", "program": "dft", "known_error": "On oxides and halides with a U in our tests, it told rightly whether a magnet has a net moment or is an antiferromagnet in 158 of 184, missed measured ordered moments by 0.3 μB on average, and gave an order to 10 of 11 that really have none. Its competing phases and elements may have used any of our builds. Put on one zero, their energies agreed within 0.13 meV per atom in nine of ten, but about one magnetic run in fifty ended in another state."}, "notes": ["The moments are spins alone, and a site's is that within a sphere whose radius is about 0.4 of its atom's shortest bond.", "A label such as O2 counts that element's sites, in the structure's order.", "In our tests on oxides, the gap in r²SCAN with a U missed measured ones by 0.5 eV on average, and was about as often too wide as too narrow."], "caution": "Some of these results are doubtful; see the notes after them.", "values": {"magnetic_order": "antiferromagnetic", "kind_of_order_is_decided_in_this_method": true, "net_moment_μB_per_formula_unit": 0.0, "site_moments_μB": {"Co": [2.56, -2.56], "O2": [0.04, -0.04], "O3": [0.06, -0.06]}, "list_of_orders": [{"order": "the ground state's order (spins opposed in none of the Co–Co pairs at 3.14 Å, all at 4.00 Å and none at 4.90 Å)", "energy_meV_per_magnetic_atom": -1.8}, {"order": "spins opposed in none of the Co–Co pairs at 3.14 Å, none at 4.00 Å and all at 4.90 Å", "energy_meV_per_magnetic_atom": -1.8}, {"order": "spins opposed in half of the Co–Co pairs at 3.14 Å, none at 4.00 Å and all at 4.90 Å", "energy_meV_per_magnetic_atom": -1.0}, {"order": "spins opposed in none of the Co–Co pairs at 3.14 Å, all at 4.00 Å and all at 4.90 Å", "energy_meV_per_magnetic_atom": -0.5}, {"order": "parallel spins", "energy_meV_per_magnetic_atom": 0}, {"order": "spins opposed in all of the Co–Co pairs at 3.14 Å, all at 4.00 Å and none at 4.90 Å", "energy_meV_per_magnetic_atom": 1.4}]}, "structure": {"cell": {"a": 9.839, "b": 5.733, "c": 4.904, "beta": 100.6}, "sites": [["Co", "4i", 0.2931, 0, 0.9173], ["Ge", "2a", 0, 0, 0], ["Ge", "4h", 0, 0.2581, 0.5], ["O", "4i", 0.0988, 0, 0.363], ["O", "4i", 0.396, 0, 0.6067], ["O", "8j", 0.1131, 0.2248, 0.8618]], "relaxed_in": "r²SCAN+U (U = 2.3 eV on Co)", "starting_structure": "a calculated one from the Alexandria database"}, "ground_state": {"method": "r²SCAN+U", "program": "dft", "energy_above_hull_meV_per_atom": 44}, "notes_on_the_results": {"notes": ["By their coarse meshes of k-points, the list's energies can be several meV off.", "Spins are parallel out to 3.14 Å, and opposed in all of the Co–Co pairs at 4.00 Å and in none at 4.90 Å. The spins form alternating (101) layers, 2.0 Å apart.", "This is the lowest state found from 13 collinear starts. The list's distances and energies, per Co, are from rougher runs with fewer k-points, on the structure relaxed from parallel spins. With the full k-points, and relaxed only where that promised a gain, this state lies 1.8 meV per Co below parallel spins. Relaxing this order promised next to no gain, so its structure is the one to which the parallel start relaxed. The list leaves out further states, from −0.5 up.", "The electrons with a U may settle in several states, and this is the lowest that a search found in this cell."]}}